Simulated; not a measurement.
{"formula": "KNaP3", "space_group": "Fmmm", "property": "spin–orbit splittings at the band edges", "method": {"name": "r²SCAN with spin–orbit coupling", "program": "dft", "known_error": "In our tests on 11 semiconductors with no atom heavier than tellurium, r²SCAN's split-off energies were typically 5% under the measured ones (in Carrier and Wei, arXiv:cond-mat/0403409), while its gaps are usually too narrow, and its spin splittings have had only one test against measurement (Sakano et al., arXiv:1205.3005)."}, "notes": ["The bands, and so the gap, were made self-consistent with spin–orbit coupling, with no atom moved.", "The crystal has an inversion, which with time reversal keeps every level twofold, so no band's spins are split.", "Coordinates of k are in the reciprocal axes of the conventional cell."], "structure": {"cell": {"a": 8.962, "b": 8.939, "c": 12.286}, "sites": [["K", "8h", 0, 0.2153, 0], ["Na", "8f", 0.25, 0.25, 0.25], ["P", "8i", 0, 0, 0.321], ["P", "16n", 0.2063, 0, 0.4124]], "relaxed_in": "r²SCAN", "starting_structure": "a calculated one from the Open Quantum Materials Database"}, "values": {"r²SCAN_gap_without_the_coupling_eV": 0.67, "r²SCAN_gap_with_the_coupling_eV": 0.67, "valence_top_at": "Γ", "conduction_bottom_at": "zone-boundary point k = (0, 1, 0)", "valence_spin_splitting_meV": 0, "valence_spin_splitting_coefficient_α_eV_Å": 0, "conduction_spin_splitting_meV": 0, "conduction_spin_splitting_coefficient_α_eV_Å": 0}, "ground_state": {"method": "r²SCAN", "program": "dft", "energy_above_hull_meV_per_atom": 23, "magnetic_order": "none"}, "notes_on_the_results": {"notes": ["Without the coupling, neither edge is a threefold level that lies clear of the other bands, so no split-off energy is given.", "The remaining notes are on the crystal's structure and ground state.", "At its size, the gap in r²SCAN is typically 20 to 40% too narrow, by our tests, and can be under half the real one."]}, "run_times": {"this_property": ["r²SCAN+SOC single point with band energies (10 atoms, 75 k-points, with a search for the band edges over many further k-points): 14 s on 16 vCPUs (Intel Xeon)."]}}